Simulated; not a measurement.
{"material": "MgGa₂ on α-Ga₂O₃(0001)", "family": "contacts to zinc oxide and gallium oxide", "design": {"semiconductor": "alpha-Ga2O3", "face": "(0001)", "contact": "MgGa2"}, "name": "MgGa₂ on α-Ga₂O₃(0001)", "semiconductor": "alpha-Ga2O3", "semiconductor_face": "(0001)", "contact": "MgGa2", "contact_structure": "relaxed from COD 1523559", "contact_space_group": "P6_3/mmc", "spin": "none, so any magnetic order is left out", "terminating_element": null, "segregated_element": null, "method": "Periodic cells of alternating semiconductor and contact, each with two interfaces and its own orientation of the contact, which takes the strain. The learned potential PET-MAD chose each cell's endings and arrangement. Our DFT code then relaxed all but the semiconductor's middle in r²SCAN (PAW, 480 eV). A barrier joins r²SCAN's Fermi level to the bulk's HSE06 band edges through the electrostatic potential in that middle, with spin–orbit coupling in the valence edge. It and the interface energy are means of the cell's two interfaces. The interface energy is against the bulk semiconductor and the strained contact, whose strain energy is the learned potential's, at the chemical potentials given, which are in the middle of any range that is left free, and against the pure element for any added atoms. That with no reservoir has each cell at the potentials that favour it least, of those that the two crystals allow. A relaxation has settled once its forces are under 0.12 eV/Å and the next step promises under 0.03 eV, or once they are under 0.35 eV/Å and two steps have gained under 0.03 eV.", "check_against_measurements": {"summary": "This method failed its comparison with measurements on such contacts. Against published electron barriers of 28 contacts on ZnO and β-Ga₂O₃, it was 0.57 eV off (root mean square), and 0.28 eV too low on average. The difference between two contacts was 0.75 eV off, which is worse than the 0.25 eV of predicting none, as it makes barriers vary with the metal far more than measured ones do. Compounds and interface energies are unchecked. That comparison came before the search was made to favour stoichiometric faces, and a rerun of most of its cases was still worse than predicting none. The calculated gaps of ZnO and β-Ga₂O₃ are only 2.50 and 4.19 eV, against a measured 3.35 (as quoted in Allen's thesis, University of Canterbury, 2008) and 4.88 (as quoted by Mock et al., Physical Review B 96, 245205, 2017), so hole barriers are probably too low. So these values are this method's, and aren't known to be a real contact's.", "properties": {}}, "notes": ["every interface is clean and at 0 K; the search lets the outer 3 to 4 Å of each crystal mix, which for a reactive metal can take up most or all of the contact, as that may be only 11 Å thick", "the search is short and can miss the lowest arrangement, and the barriers have no image lowering or band bending", "the k-mesh is shifted to leave out the zone's centre, so states at a band's very edge aren't sampled; a negative barrier means that the Fermi level lies in the band, and its size is rough", "VASP supplied the band edges' small steps from the k-mesh to the true extrema, and the spin–orbit shift", "in choosing the cells, any more or less O than a stoichiometric face has was priced at whichever end of the semiconductor's range of chemical potentials favours it least"], "caution": "Some of these results are doubtful; see the notes after them.", "electron_barrier_eV": -0.46, "hole_barrier_eV": 5.09, "hse06_band_gap_eV": 4.62, "interface_energy_J_per_m2": -0.82, "interface_energy_with_no_reservoir_J_per_m2": -0.57, "values_are": "means over the cells", "cells_without_a_result": 0, "barrier_standard_error_eV": 0.27, "barrier_standard_error_is": "from the 0.27 eV by which such a contact's cells usually scatter", "chemical_potentials_against_the_elements_eV": {"Ga": -0.11, "O": -3.37, "Mg": -0.22}, "cells": [{"contact_face": "(0001)", "contact_strains_percent": [0.9, 0.9], "area_angstrom2": 64.5, "formula": "Ga90Mg24O90", "electron_barrier_eV": -0.46, "hole_barrier_eV": 5.09, "interface_energy_J_per_m2": -0.82, "rough_electron_barriers_at_the_semiconductors_upper_and_lower_faces_from_the_field_in_its_middle_eV": [-0.61, -0.32], "depth_of_the_deepest_atom_whose_bonding_differs_from_the_bulks_angstrom": 5.0, "k_mesh": [4, 4, 1], "largest_force_eV_per_angstrom": 0.052, "relaxation_settled": true, "thickest_mixed_layer_angstrom": 3.5, "contact_atoms": 58, "contact_atoms_over_3.6_angstrom_from_the_semiconductors": 35, "structure_from_the_learned_potential": {"lattice_angstrom": [[0.0, 8.633, 0.0], [-7.476, -4.317, 0.0], [-3.05, -4.636, 38.857]], "species": ["Ga", "Ga", "Ga", "Ga", "Ga", "Ga", "Ga", "Ga", "Ga", "Mg", "Mg", "Mg", "Mg", "Ga", "O", "O", "O", "O", "O", "O", "O", "O", "O", "Mg", "Mg", "Ga", "Ga", "Ga", "Ga", "Ga", "Ga", "O", "O", "O", "O", "O", "O", "O", "O", "O", "Ga", "Ga", "Ga", "Ga", "Ga", "Ga", "O", "O", "O", "O", "O", "O", "O", "O", "O", "Ga", "Ga", "Ga", "Ga", "Ga", "Ga", "O", "O", "O", "O", "O", "O", "O", "O", "O", "Ga", "Ga", "Ga", "Ga", "Ga", "Ga", "O", "O", "O", "O", "O", "O", "O", "O", "O", "Ga", "Ga", "Ga", "Ga", "Ga", "Ga", "O", "O", "O", "O", "O", "O", "O", "O", "O", "Ga", "Ga", "Ga", "Ga", "Ga", "Ga", "O", "O", "O", "O", "O", "O", "O", "O", "O", "Ga", "Ga", "Ga", "Ga", "Ga", "Ga", "O", "O", "O", "O", "O", "O", "O", "O", "O", "Ga", "Ga", "Ga", "Ga", "Ga", "Ga", "O", "O", "O", "O", "O", "O", "O", "O", "O", "Ga", "Ga", "Ga", "Ga", "Ga", "Ga", "Mg", "O", "O", "O", "O", "O", "O", "O", "Mg", "O", "O", "Ga", "Mg", "Mg", "Mg", "Mg", "Ga", "Ga", "Ga", "Ga", "Ga", "Ga", "Ga", "Ga", "Ga", "Mg", "Mg", "Mg", "Mg", "Ga", "Ga", "Ga", "Ga", "Ga", "Ga", "Ga", "Ga", "Mg", "Mg", "Mg", "Mg", "Ga", "Ga", "Ga", "Ga", "Ga", "Ga", "Ga", "Ga", "Mg", "Mg", "Mg", "Mg"], "cartesian_positions_angstrom": [[-0.263, 4.331, -15.737], [-4.028, -2.112, -15.738], [-4.243, 1.769, -15.671], [-1.441, 6.626, -15.245], [-5.227, 4.126, -15.194], [-1.745, 2.189, -15.107], [-5.436, -0.241, -14.676], [-0.269, 0.157, -14.582], [-2.583, 4.536, -14.206], [-5.022, 5.704, -12.985], [-0.249, 2.847, -12.73], [-4.994, 2.859, -12.698], [-2.221, 7.122, -12.639], [-5.086, -0.02, -12.204], [-4.109, -1.58, -11.684], [-6.548, -2.725, -11.558], [-4.376, 4.324, -11.43], [-4.225, 1.5, -11.423], [-6.78, -0.151, -11.326], [-6.481, 2.772, -11.32], [-1.838, -0.149, -11.262], [-1.512, 2.729, -11.253], [-1.646, 5.93, -11.201], [-2.547, 4.289, -10.838], [-7.449, -4.267, -10.82], [-2.582, 1.379, -10.5], [-7.417, 1.394, -10.467], [-4.987, -2.784, -10.38], [-5.059, 2.859, -9.935], [-0.023, 2.89, -9.915], [-2.384, 7.211, -9.839], [-3.274, 2.868, -9.214], [-5.837, 4.447, -9.136], [-0.877, 1.345, -9.118], [-3.427, 5.742, -9.136], [-0.843, 4.421, -9.079], [-5.742, -1.552, -9.061], [-5.965, 1.412, -9.034], [-0.677, 7.14, -9.02], [-3.262, 0.133, -9.037], [-4.989, 0.01, -8.157], [-2.502, 4.299, -8.05], [-7.452, 4.329, -8.01], [-7.464, 1.45, -7.594], [-2.488, 1.385, -7.594], [-4.996, -2.848, -7.561], [-1.74, 2.96, -6.819], [-4.032, 4.322, -6.813], [-4.226, 1.332, -6.811], [-1.733, 5.63, -6.784], [-4.205, -1.303, -6.806], [-6.508, -0.013, -6.797], [-6.704, -2.99, -6.753], [-1.512, -0.005, -6.749], [-6.706, 3.0, -6.743], [-0.006, 2.885, -5.905], [-2.493, -1.44, -5.897], [-4.976, 2.868, -5.903], [-4.99, -0.001, -5.303], [-7.471, -4.323, -5.232], [-2.493, 4.324, -5.257], [-3.247, -0.122, -4.532], [-0.764, 1.575, -4.521], [-3.464, 2.872, -4.539], [-5.722, 4.19, -4.516], [-3.263, 5.889, -4.534], [-5.96, -1.445, -4.529], [-0.752, 4.192, -4.536], [-5.745, 1.567, -4.526], [-0.984, 7.18, -4.513], [-2.492, 1.439, -3.657], [-4.984, -2.878, -3.657], [0.0, 5.755, -3.657], [0.0, 2.878, -3.064], [-2.492, -1.439, -3.064], [-4.984, 2.878, -3.064], [-6.72, 0.128, -2.24], [-1.736, 2.75, -2.24], [-6.498, -2.878, -2.24], [-1.736, 0.128, -2.24], [-4.228, -1.567, -2.24], [-1.513, 5.755, -2.24], [-4.228, 4.445, -2.24], [-6.72, 2.75, -2.24], [-4.005, 1.439, -2.24], [-4.984, 0.0, -1.417], [-7.476, -4.316, -1.417], [-2.492, 4.316, -1.417], [-2.492, 1.439, -0.823], [-4.984, 5.755, -0.823], [-7.476, 1.439, -0.823], [-0.757, 1.311, 0.0], [-5.741, -1.311, 0.0], [-0.979, 4.316, 0.0], [-3.249, 5.627, 0.0], [-0.757, 7.322, 0.0], [-3.471, 0.0, 0.0], [-5.741, 1.311, 0.0], [-3.249, 3.006, 0.0], [-5.963, 4.316, 0.0], [0.0, 2.878, 0.823], [-2.492, -1.439, 0.823], [-4.984, 2.878, 0.823], [-4.984, 0.0, 1.417], [-7.476, -4.316, 1.417], [-2.492, 4.316, 1.417], [-4.228, 1.567, 2.24], [-6.72, -0.128, 2.24], [-4.005, -1.439, 2.24], [-6.72, -2.75, 2.24], [-1.736, -0.128, 2.24], [-6.498, 2.878, 2.24], [-1.736, 5.884, 2.24], [-4.228, 4.188, 2.24], [-1.513, 2.878, 2.24], [-2.492, 1.439, 3.064], [-4.984, -2.878, 3.064], [0.0, 5.755, 3.064], [0.0, 2.878, 3.657], [-2.492, -1.439, 3.657], [-4.984, 2.878, 3.657], [-5.747, -1.558, 4.562], [-3.248, 0.104, 4.532], [-5.949, 1.424, 4.548], [-0.736, 7.083, 4.531], [-5.75, 4.422, 4.547], [-0.989, 1.456, 4.499], [-3.276, 2.728, 4.513], [-0.759, 4.442, 4.525], [-3.459, 5.763, 4.54], [-4.966, -0.006, 5.35], [-7.502, -4.268, 5.303], [-2.507, 4.288, 5.322], [-2.512, 1.399, 5.885], [-4.976, -2.874, 5.91], [0.012, 5.751, 5.808], [-3.991, 4.347, 6.757], [-1.807, 2.974, 6.709], [-6.704, -3.017, 6.755], [-1.512, -0.005, 6.762], [-4.198, -1.344, 6.87], [-4.211, 1.254, 6.824], [-1.634, 5.632, 6.839], [-6.676, 2.814, 6.98], [-6.534, -0.016, 6.918], [-4.877, 2.887, 7.601], [-0.137, 2.834, 7.548], [-2.436, -1.465, 7.66], [-4.924, -0.096, 8.202], [-7.428, 4.346, 8.187], [-2.536, 4.307, 8.207], [-7.402, 1.425, 8.538], [-3.536, 2.929, 9.01], [-0.636, 1.57, 8.967], [-5.76, 4.217, 9.071], [-0.838, 4.109, 8.966], [-0.984, 7.299, 9.001], [-3.408, -0.19, 9.432], [-3.181, 5.842, 9.107], [-2.45, 1.45, 9.581], [-5.644, 1.31, 9.321], [-5.79, -1.347, 9.506], [-4.887, 5.678, 9.944], [-5.078, 2.893, 10.392], [-0.125, 2.924, 10.345], [-2.236, 7.081, 10.495], [-4.964, 0.01, 10.846], [-2.104, 2.267, 12.134], [-4.782, 5.741, 12.439], [-1.176, 8.546, 12.754], [-3.675, -0.708, 13.356], [-7.058, -2.322, 13.484], [-3.244, 4.127, 13.635], [-7.121, 2.237, 12.387], [-0.683, 4.302, 12.75], [-4.58, 1.848, 12.946], [-6.107, 0.164, 14.709], [-2.287, 1.585, 14.919], [-6.021, 3.813, 14.618], [-1.601, 6.286, 14.645], [-3.613, -0.643, 16.047], [-7.154, -2.503, 16.115], [-3.284, 3.969, 16.212], [-7.073, 1.938, 16.609], [-4.527, 1.75, 16.918], [-0.792, 4.002, 16.944], [-4.761, 5.907, 16.951], [-1.089, 8.317, 16.872], [-5.772, -0.416, 18.218], [-2.064, 1.886, 18.334], [-6.006, 3.883, 18.397], [-2.235, 6.053, 18.245], [-4.626, 1.748, 19.696], [-0.753, 3.96, 19.701], [-4.741, 6.077, 19.707], [-1.067, 8.202, 19.621], [-3.426, -0.416, 20.485], [-7.252, -2.724, 20.49], [-3.323, 3.972, 20.004], [-7.157, 1.889, 20.463], [-6.001, -0.487, 21.709], [-2.308, 2.138, 21.842], [-5.413, 4.003, 21.872], [-2.287, 5.794, 21.993]]}, "structure_relaxed_in_r2scan": {"lattice_angstrom": [[0.0, 8.633, 0.0], [-7.476, -4.317, 0.0], [-3.035, -4.656, 38.871]], "species": ["Ga", "Ga", "Ga", "Ga", "Ga", "Ga", "Ga", "Ga", "Ga", "Mg", "Mg", "Mg", "Mg", "Ga", "O", "O", "O", "O", "O", "O", "O", "O", "O", "Mg", "Mg", "Ga", "Ga", "Ga", "Ga", "Ga", "Ga", "O", "O", "O", "O", "O", "O", "O", "O", "O", "Ga", "Ga", "Ga", "Ga", "Ga", "Ga", "O", "O", "O", "O", "O", "O", "O", "O", "O", "Ga", "Ga", "Ga", "Ga", "Ga", "Ga", "O", "O", "O", "O", "O", "O", "O", "O", "O", "Ga", "Ga", "Ga", "Ga", "Ga", "Ga", "O", "O", "O", "O", "O", "O", "O", "O", "O", "Ga", "Ga", "Ga", "Ga", "Ga", "Ga", "O", "O", "O", "O", "O", "O", "O", "O", "O", "Ga", "Ga", "Ga", "Ga", "Ga", "Ga", "O", "O", "O", "O", "O", "O", "O", "O", "O", "Ga", "Ga", "Ga", "Ga", "Ga", "Ga", "O", "O", "O", "O", "O", "O", "O", "O", "O", "Ga", "Ga", "Ga", "Ga", "Ga", "Ga", "O", "O", "O", "O", "O", "O", "O", "O", "O", "Ga", "Ga", "Ga", "Ga", "Ga", "Ga", "Mg", "O", "O", "O", "O", "O", "O", "O", "Mg", "O", "O", "Ga", "Mg", "Mg", "Mg", "Mg", "Ga", "Ga", "Ga", "Ga", "Ga", "Ga", "Ga", "Ga", "Ga", "Mg", "Mg", "Mg", "Mg", "Ga", "Ga", "Ga", "Ga", "Ga", "Ga", "Ga", "Ga", "Mg", "Mg", "Mg", "Mg", "Ga", "Ga", "Ga", "Ga", "Ga", "Ga", "Ga", "Ga", "Mg", "Mg", "Mg", "Mg"], "cartesian_positions_angstrom": [[-0.154, 4.272, -15.665], [-4.055, -2.16, -15.745], [-4.219, 1.894, -15.677], [-1.386, 6.55, -15.231], [-5.34, 4.176, -15.118], [-1.704, 2.226, -15.044], [-5.287, -0.188, -14.668], [-0.348, 0.144, -14.539], [-2.679, 4.508, -14.296], [-4.998, 5.722, -12.968], [-0.197, 2.759, -12.731], [-5.127, 2.804, -12.723], [-2.176, 7.184, -12.646], [-5.058, -0.044, -12.17], [-4.07, -1.604, -11.553], [-6.52, -2.734, -11.492], [-4.381, 4.238, -11.299], [-4.239, 1.521, -11.354], [-6.784, -0.156, -11.298], [-6.521, 2.754, -11.275], [-1.84, -0.134, -11.212], [-1.494, 2.744, -11.212], [-1.677, 5.925, -11.146], [-2.51, 4.295, -11.678], [-7.451, -4.27, -10.774], [-2.579, 1.402, -10.47], [-7.443, 1.377, -10.432], [-4.963, -2.832, -10.321], [-5.02, 2.847, -9.942], [-0.019, 2.906, -9.902], [-2.429, 7.189, -9.846], [-3.269, 2.742, -9.047], [-5.837, 4.42, -9.08], [-0.863, 1.352, -9.09], [-3.476, 5.77, -8.999], [-0.769, 4.433, -8.982], [-5.751, -1.564, -9.016], [-5.962, 1.423, -8.992], [-0.715, 7.138, -8.976], [-3.27, 0.104, -8.999], [-4.997, 0.005, -8.158], [-2.501, 4.294, -8.159], [-7.466, 4.324, -8.0], [-7.475, 1.438, -7.589], [-2.519, 1.422, -7.606], [-4.977, -2.855, -7.54], [-1.739, 2.981, -6.783], [-4.02, 4.31, -6.775], [-4.232, 1.31, -6.748], [-1.742, 5.63, -6.755], [-4.226, -1.303, -6.741], [-6.502, -0.003, -6.745], [-6.696, -3.0, -6.716], [-1.525, 0.025, -6.72], [-6.725, 2.997, -6.704], [-0.011, 2.888, -5.911], [-2.492, -1.437, -5.906], [-4.978, 2.868, -5.906], [-4.988, -0.001, -5.31], [-7.474, -4.318, -5.245], [-2.493, 4.322, -5.32], [-3.248, -0.129, -4.491], [-0.758, 1.574, -4.488], [-3.466, 2.879, -4.506], [-5.732, 4.187, -4.483], [-3.254, 5.882, -4.502], [-5.966, -1.44, -4.491], [-0.76, 4.19, -4.505], [-5.74, 1.567, -4.488], [-0.985, 7.19, -4.484], [-2.492, 1.439, -3.657], [-4.984, -2.878, -3.657], [0.0, 5.755, -3.657], [0.0, 2.878, -3.064], [-2.492, -1.439, -3.064], [-4.984, 2.878, -3.064], [-6.72, 0.128, -2.24], [-1.736, 2.75, -2.24], [-6.498, -2.878, -2.24], [-1.736, 0.128, -2.24], [-4.228, -1.567, -2.24], [-1.513, 5.755, -2.24], [-4.228, 4.445, -2.24], [-6.72, 2.75, -2.24], [-4.005, 1.439, -2.24], [-4.984, 0.0, -1.417], [-7.476, -4.316, -1.417], [-2.492, 4.316, -1.417], [-2.492, 1.439, -0.823], [-4.984, 5.755, -0.823], [-7.476, 1.439, -0.823], [-0.757, 1.311, 0.0], [-5.741, -1.311, 0.0], [-0.979, 4.316, 0.0], [-3.249, 5.627, 0.0], [-0.757, 7.322, 0.0], [-3.471, 0.0, 0.0], [-5.741, 1.311, 0.0], [-3.249, 3.006, 0.0], [-5.963, 4.316, 0.0], [0.0, 2.878, 0.823], [-2.492, -1.439, 0.823], [-4.984, 2.878, 0.823], [-4.984, 0.0, 1.417], [-7.476, -4.316, 1.417], [-2.492, 4.316, 1.417], [-4.228, 1.567, 2.24], [-6.72, -0.128, 2.24], [-4.005, -1.439, 2.24], [-6.72, -2.75, 2.24], [-1.736, -0.128, 2.24], [-6.498, 2.878, 2.24], [-1.736, 5.884, 2.24], [-4.228, 4.188, 2.24], [-1.513, 2.878, 2.24], [-2.492, 1.439, 3.064], [-4.984, -2.878, 3.064], [0.0, 5.755, 3.064], [0.0, 2.878, 3.657], [-2.492, -1.439, 3.657], [-4.984, 2.878, 3.657], [-5.743, -1.556, 4.523], [-3.251, 0.116, 4.492], [-5.959, 1.422, 4.51], [-0.737, 7.085, 4.504], [-5.757, 4.426, 4.518], [-0.982, 1.443, 4.472], [-3.263, 2.738, 4.477], [-0.764, 4.45, 4.495], [-3.463, 5.759, 4.504], [-4.965, -0.003, 5.337], [-7.5, -4.276, 5.333], [-2.508, 4.296, 5.332], [-2.505, 1.411, 5.884], [-4.973, -2.877, 5.916], [-0.0, 5.759, 5.81], [-3.991, 4.337, 6.723], [-1.776, 2.983, 6.673], [-6.7, -3.007, 6.738], [-1.516, 0.009, 6.744], [-4.211, -1.329, 6.806], [-4.215, 1.274, 6.761], [-1.657, 5.66, 6.809], [-6.679, 2.85, 6.921], [-6.537, -0.0, 6.864], [-4.885, 2.882, 7.639], [-0.12, 2.847, 7.568], [-2.462, -1.417, 7.718], [-4.935, -0.082, 8.151], [-7.403, 4.359, 8.209], [-2.519, 4.336, 8.194], [-7.389, 1.449, 8.554], [-3.493, 2.948, 8.957], [-0.614, 1.587, 8.957], [-5.724, 4.226, 9.044], [-0.811, 4.12, 8.933], [-0.96, 7.314, 8.992], [-3.354, -0.208, 9.24], [-3.166, 5.859, 9.075], [-2.44, 1.446, 9.532], [-5.58, 1.395, 9.205], [-5.795, -1.303, 9.44], [-4.875, 5.72, 9.972], [-4.99, 2.942, 10.42], [-0.146, 2.933, 10.392], [-2.188, 7.044, 10.526], [-4.95, 0.031, 10.823], [-2.333, 2.147, 12.054], [-4.679, 5.854, 12.472], [-1.105, 8.563, 12.709], [-3.622, -0.566, 13.382], [-7.022, -2.416, 13.408], [-3.379, 4.022, 13.618], [-7.292, 2.114, 12.338], [-0.788, 4.153, 12.77], [-4.788, 1.847, 12.924], [-6.144, 0.06, 14.732], [-2.195, 1.66, 14.93], [-6.19, 3.702, 14.613], [-1.656, 6.244, 14.653], [-3.518, -0.565, 16.132], [-7.095, -2.535, 16.086], [-3.384, 3.956, 16.198], [-7.103, 1.842, 16.598], [-4.562, 1.766, 16.927], [-0.87, 3.926, 16.927], [-4.709, 5.995, 16.931], [-0.973, 8.299, 16.883], [-5.83, -0.42, 18.237], [-2.11, 1.781, 18.381], [-5.949, 3.883, 18.378], [-2.202, 6.06, 18.274], [-4.629, 1.736, 19.749], [-0.803, 3.926, 19.722], [-4.682, 6.1, 19.732], [-0.982, 8.205, 19.697], [-3.36, -0.431, 20.53], [-7.18, -2.727, 20.499], [-3.348, 3.965, 20.027], [-7.178, 1.828, 20.489], [-5.934, -0.478, 21.699], [-2.286, 2.161, 21.838], [-5.37, 4.013, 21.963], [-2.345, 5.723, 22.005]]}}], "notes_on_the_results": {"notes": ["in cell 1 one or more of the contact's atoms have at least four O neighbours, as in their oxide, which the mixed layer's thickness can miss; the barrier is that of this reacted interface", "at electron barriers under 0.27 eV the Fermi level is inside r²SCAN's own conduction band, whose electrons may hold the barrier up", "in its cell the two crystals have mixed, so the interface isn't abrupt: the barrier there is that of the mixed layer found, and not of the contact's own crystal and face, and the interface energy includes the heat of that reaction, as far as this thin cell and short search let it go", "the search could add or remove atoms at the chemical potentials given, as if from a reservoir, and the interface energy includes what that gained; had the two crystals been their only source, with pure elements left over, the same cells would give −0.57 J/m², or less if those elements reacted in turn"]}, "run_times": ["structure search with the learned potential PET-MAD (204 atoms): 1,469 s on 16 vCPUs (AMD EPYC).", "r²SCAN relaxation in our DFT code (204 atoms): 388 s on 16 vCPUs (Intel Xeon).", "r²SCAN single point in our DFT code (204 atoms): 1,571 s on 16 vCPUs (Intel Xeon)."]}